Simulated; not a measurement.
{"fragment": "AlH2(CH3)", "formula": "AlCH5", "face": "Al₃Ti(110)", "about": "Part of a network of reactions for the thermal atomic layer deposition of Al3Ti on itself. The slab was cut from the crystal at rev-vdW-DF2's lattice (a = 3.833, c = 8.610 Å), and is 8.1 Å thick, with its lowest 57% of atoms held and Al outermost. In rev-vdW-DF2 it had the lowest surface energy of 23 endings of 9 low-index faces that aren't polar, each in its smallest cell, at chemical potentials midway between those of the film's equilibria with its two neighbouring solids. In rev-vdW-DF2's tests of this slab with Cl, CO and an adatom, a finer k-mesh than the energies' moved an energy of adsorption by up to 0.03 eV (1.9%), a wider cell (where the site was the same) by 0.007 eV (0.5%), and more held layers by 0.07 eV (4.5%), where the percentages are of those energies' mean size.", "method": "Plane-wave PAW DFT. rev-vdW-DF2 made the structures and vibrations, from starts that learned potentials proposed, and r²SCAN+rVV10, optB88-vdW and RPBE are single points on those structures. optB88-vdW is close kin to rev-vdW-DF2, so their agreement shows little, and RPBE has no dispersion, so it binds large fragments too weakly. A star marks what is adsorbed. Each fragment is alone in its cell on a clean face, where a film that grows is crowded and rough. Energies are electronic, with no zero-point energy unless they say so. The slab is Al66Ti18, with its lowest 48 atoms held, in a cell of 1.40 nm² by 25 Å, with a dipole correction. Its k-mesh is 2×2 shifted for structures and 3×3 shifted for energies, which are extrapolated from a Gaussian smearing of 0.2 eV. Each energy had a search for lower electronic states. rev-vdW-DF2's also tested for a magnet, and the other methods have spin only where it found one. Free molecules and solids were relaxed in rev-vdW-DF2 too, in cells and meshes of their own, and each method has one cutoff for them and the slab. Atoms count as bonded within 1.22 times the sum of their covalent radii plus 0.1 Å, and hollows of different stacking aren't told apart. Wavenumbers are with the slab held still, so by the reduced mass the stretch of a bond to one of its atoms is too low, by up to about half where that atom is much the lighter.", "search": "The learned potential PET-MAD relaxed 40 starts, which were made by docking it at random sites. It then tried 16 changes to the lowest. Another learned potential relaxed 96 more starts. DFT relaxed 5 of the proposed structures.", "known_errors": ["Against 9 binding energies of H, O and small molecules on Ru, Rh and Ir, derived from measurements, the mean absolute error was 0.33 eV (29% of the mean size) in rev-vdW-DF2, 0.49 (43%) in r²SCAN+rVV10, 0.33 (29%) in optB88-vdW and 0.29 (25%) in RPBE. In rev-vdW-DF2, all of them were too strong. RPBE's error is mostly that of NH₃ and two alkanes, which it binds too weakly or not at all. In rev-vdW-DF2, 7 differences between them of over 0.2 eV (0.61 on average) were 25% off, and 100% had the right sign. So rev-vdW-DF2 missed our pass mark (0.2 eV and 25%, with differences under 50% off and 85% right in sign). Trends between faces are barely tested. No measured case had a halogen, a precursor or a large ligand, or was on Mo or a compound.", "In all 26 whole reactions that were checked against tabulated enthalpies (of metal halides, carbonyls and RuO₄), all four methods put the way from the gaseous precursor to the film too far uphill, by a mean 1.6 to 1.9 eV a molecule (47% to 57% of the mean size). Their spread doesn't show this error, and how it's shared among the steps is unknown.", "A random 75 early fragments were searched again, about three times as hard and from another seed. In rev-vdW-DF2 that found a state over 0.1 eV lower (3% of a mean formation energy) in 6 of them, by at most 0.8 eV. The larger ones among them had had about 50 to 65 starts on PET-MAD, where later ones have 112."], "first_starts_that_became_something_else_on_PET-MAD": {"AlH(CH3)* + H*": 7}, "adsorption_energy_eV": {"reaction": "AlH2(CH3)(g) → AlH2(CH3)*", "rev-vdW-DF2": -1.96, "r²SCAN+rVV10": -2.22, "optB88-vdW": -1.91, "RPBE": -1.49, "range": "0.73 eV, 39% of their mean size (0.31 eV without RPBE)", "signs": "agree"}, "formation_energy_eV": {"reaction": "Al(solid) + CH4(g) + 0.5 H2(g) → AlH2(CH3)*", "rev-vdW-DF2": -0.38, "r²SCAN+rVV10": -0.47, "optB88-vdW": -0.5, "RPBE": 0.05, "range": "0.55 eV, 157% of their mean size (0.12 eV without RPBE)", "signs": "differ, but only by RPBE's"}, "desorption": {"about": "Whole, by detailed balance with an ideal gas, assuming that every collision sticks with no barrier, on 15 sites a nm². It may react sooner. The adsorbate's atoms vibrate harmonically on a rigid slab, with imaginary modes and those under 50 cm⁻¹ raised to that, which understates the entropy of what is loosely bound.", "°C": [200, 300, 400], "rev-vdW-DF2_zero_point_change_on_adsorbing_eV": 0.07, "free_energy_of_adsorption_at_10_Pa_eV": {"rev-vdW-DF2": [-0.62, -0.36, -0.09], "r²SCAN+rVV10": [-0.88, -0.61, -0.34], "optB88-vdW": [-0.57, -0.3, -0.03], "RPBE": [-0.15, 0.11, 0.38]}, "log10_rate_constant_per_s": {"rev-vdW-DF2": [-2.5, 0.9, 3.3], "r²SCAN+rVV10": [-5.3, -1.3, 1.4], "optB88-vdW": [-1.9, 1.4, 3.8], "RPBE": [2.4, 5.0, 6.8], "range": [7.7, 6.3, 5.4], "range_without_RPBE": [3.4, 2.7, 2.4]}}, "in_rev-vdW-DF2": {"bonded": "Al to 2 Al and 1 Ti; H to 1 Al (×2)", "bonds_to_the_slab_Å": {"Al1–Al(s)": [2.65, 2.65], "Al1–Ti(s)": [2.8], "H6–Al(s)": [1.73], "H7–Al(s)": [1.73]}, "own_bonds_Å": {"Al1–C2": 1.97, "C2–H3": 1.1, "C2–H4": 1.1, "C2–H5": 1.1, "Al1–H6": 1.82, "Al1–H7": 1.82}, "bader_charge_e": -1.06, "bader_charges_e": {"Al1": 1.35, "C2": -0.7, "H3": -0.01, "H4": -0.01, "H5": 0.01, "H6": -0.85, "H7": -0.85}, "work_function_eV": {"clean": 4.3, "with_it": 4.38}, "d_band_centre_of_the_bonded_atoms_when_clean_eV": 1.23, "largest_move_of_a_slab_atom_Å": 0.12, "wavenumbers_cm-1": "68 97 112 161 188 208 455 611 627 638 652 1071 1086 1165 1331 1374 1397 1398 2926 2997 3016", "poses_and_their_eV_above_it_on_the_structures_mesh": [["Al to 2 Al and 1 Ti; H to 1 Al (×2)", 0.0], ["Al to 4 Al and 1 Ti; H to 1 Al (×2)", 0.06], ["Al to 3 Al and 1 Ti; H to 1 Ti; H to 1 Al", 0.25], ["Al to 3 Al; H to 1 Al (×2)", 0.62]], "structure_Å": "Al1 0.00 0.00 1.47; C2 0.00 -0.96 3.20; H3 0.91 -1.59 3.29; H4 -0.87 -1.63 3.27; H5 -0.02 -0.27 4.05; H6 1.22 1.32 1.75; H7 -1.22 1.32 1.75; Ti(s) 0.00 -0.44 -1.29; Al(s) 1.43 1.74 0.09; Al(s) -1.43 1.74 0.09"}, "run_times": ["a search for a fragment's poses with the learned potential PET-MAD (91 atoms): 225 s on 16 vCPUs (Intel Xeon).", "relaxations with a learned potential, and not DFT (91 atoms): 18 s on one shared H100.", "rev-vdW-DF2 relaxation of a slab, 6 runs (84 to 91 atoms): 22 to 204 s each on 16 vCPUs (AMD EPYC, Intel Xeon).", "rev-vdW-DF2 single point on a slab, with a search for lower electronic states, 4 runs (84 to 91 atoms): 16 to 406 s each on 16 vCPUs (AMD EPYC).", "r²SCAN+rVV10 single point on a slab, with a search for lower electronic states, 2 runs (84 to 91 atoms): 87 to 322 s each on 16 vCPUs (AMD EPYC, Intel Xeon).", "optB88-vdW single point on a slab, with a search for lower electronic states, 2 runs (84 to 91 atoms): 23 to 42 s each on 16 vCPUs (AMD EPYC).", "RPBE single point on a slab, with a search for lower electronic states, 2 runs (84 to 91 atoms): 21 to 28 s each on 16 vCPUs (AMD EPYC).", "rev-vdW-DF2 force constants of an adsorbate by finite differences in the DFT code, 2 runs (91 atoms): 190 to 258 s each on 16 vCPUs (AMD EPYC)."]}